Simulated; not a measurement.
{"capacitor": "A film of polar (Pca2₁) Hf₀.₅Zr₀.₅O₂ (001), 8 cation planes thick, at the polar bulk's lattice, between Ta-ended TaN(111) electrodes, with 1/2 O removed for each outermost cation at the top face", "model": "It's a periodic stack at 0 K, which starts as one domain with abrupt, coherent interfaces, though the search may move their outermost anions. One slab of the electrode joins the film's top to the next image's bottom, which shorts the capacitor. The cell's area is 79.2 Å², each plane has 6 of the film's cations, and the electrodes are strained onto it. The alloy is one ordered arrangement, with the same composition in every layer, so its gap can differ from a random alloy's. Unless a change is named, the film starts stoichiometric, with each face ending in half of a plane of O, one for each outermost cation. Polarisation is counted from the cubic fluorite's, with every O kept between its two planes of cations.", "method": "Plane-wave PAW DFT in VASP 6.6.1 at 520 eV, with 2 irreducible k-points, Gaussian smearing of 0.15 eV and no spin. For each face the learned potential PET-MAD proposed structures, from a basin-hopping search of the registry and the outermost atoms' places, at one orientation of the electrode. Where it found several low ones, they were ranked by three DFT steps each, in a film of 6 cation planes whose middle was held as in the bulk. The whole stack's atoms and its third cell vector were then relaxed in r²SCAN+rVV10, with PET-MAD proposing the steps. Every other method is a single point on that structure. A barrier is the distance from the Fermi level to the film's band edge, extrapolated to its outermost cations along the straight line of the electrostatic potential at its middle's atoms, whose slope is the field. In a polar (001) fluorite that line is fitted with a tail from each face, which falls to 31% a plane, so its field is the one that the middle would have without the faces' distortions. r²SCAN+rVV10's edges are those of a crystal that repeats the film's middle, on a Γ-centred mesh and without spin–orbit coupling. Each other method's edges are those, moved by its difference from r²SCAN+rVV10 in the bulk. r²SCAN+rVV10, PBEsol, LDA and RPBE, whose gaps are too small, are each self-consistent in the whole stack, as is TASK, whose gap is wider. The values with HSE06's edges keep r²SCAN+rVV10's potential and Fermi level in the stack. The polarisation is the Berry phase of the crystal that repeats the middle, and the displacement field adds the electrons' response to the film's field, by PBEsol's optical permittivity. A layer's offset is null where it lacks a fifth or more of the bulk's anions. A contact is a pair within 1.2 times the sum of its covalent radii, and isn't a bond where anions lie between two metals.", "known_errors": "These ideal interfaces miss our marks against measured ones, which are rough, oxidised and full of defects. Our 52 barriers with HSE06's edges are a mean of 0.6 eV (28%) off, counting three that we couldn't calculate as wholly wrong, and their changes between electrodes 0.47 eV (94%), with 71% of signs right. In GaN the Fermi level always came out too near the valence band, by up to 1.2 eV. In our own tests, HSE06 in the whole stack differed from its edges alone by a mean of 0.15 eV, and by up to 0.7 (25%). An electrode twice as thick moved two stacks' barriers by up to 0.07 eV (3%), and Quantum ESPRESSO matched VASP's PBEsol barriers to a mean of 0.01 eV (under 1%). The barriers' changes on switching also miss our mark. Eight are a mean of 0.7 eV (130%) from measured ones, which is worse than guessing no change. SrRuO₃'s screening length on BaTiO₃ is 2.1 and 3.4 times two measured ones. An electrode twice as thick moved two stacks' changes by 0.05 eV (14 and 10%). The four built-in voltages that we checked against measurements were a mean of 1.3 V (about 190%) off, and two had the wrong sign. These energies have no measured values to be checked against. Faces of nearly the same energy can have very different barriers, and the search can miss a lower one. Between HfO₂, Hf₀.₅Zr₀.₅O₂ and ZrO₂ on one electrode, beyond the usual shift between those films, 30% of the barriers differed by over 0.25 eV (14% of their mean), and the worst by 2.5 eV, which can reverse the change on switching. So such a difference may come from the face that was found, and not from the film or electrode.", "numerical_checks": {"polarised_upwards": "The relaxation took 9 DFT points, and left a largest force of 0.018 eV/Å. With the faces' tails fitted, r²SCAN+rVV10's voltage across the film, as the top's barrier less the bottom's, is -0.40 V, where a plain line gives -0.42. A single point with spin ended with moments of up to 0.16 µB, on Zr, and an energy 0.022 eV a cell lower. A finer k-mesh moves PBEsol's barriers by up to 0.011 eV (0.3% of its gap), and the voltage across the film from -0.321 to -0.314 V (by 2%). Spin moves r²SCAN+rVV10's barriers by up to 0.031 eV (0.7% of its gap), and the voltage across the film from -0.403 to -0.377 V (by 6%).", "polarised_downwards": "The relaxation took 10 DFT points, and left a largest force of 0.027 eV/Å. With the faces' tails fitted, r²SCAN+rVV10's voltage across the film, as the top's barrier less the bottom's, is -0.56 V, where a plain line gives -0.38. A single point with spin kept some moments, but changed the energy by under 0.005 eV a cell, which is too little to tell whether the stack is magnetic. A finer k-mesh moves PBEsol's barriers by up to 0.003 eV (0.1% of its gap), and the voltage across the film from -0.514 to -0.516 V (by 0%)."}, "doubts": ["Some of these results are doubtful; see the notes after them."], "the_film's_bulk": {"lattice": "stress-free", "atoms_in_its_cell": 12, "that_cell's_r²SCAN+rVV10_edges_A": [5.245, 5.035, 5.057], "angles_deg": [90.0, 90.0, 90.0], "gaps_eV": {"r²SCAN+rVV10": 4.59, "PBEsol": 4.03, "LDA": 3.97, "RPBE": 4.14, "TASK": 5.33, "HSE06": 5.75}, "the_polar_phase's_r²SCAN+rVV10_polarisation_across_the_film_uC_per_cm2": 54.7, "its_PBEsol_optical_permittivity": 5.22}, "the_electrodes": {"crystal": "rock-salt TaN", "face": "Ta-ended TaN(111)", "r²SCAN+rVV10_bulk_a_b_c_A": [4.387, 4.387, 4.387], "principal_strains_to_fit_the_film_percent": [-2.4, -2.6], "atomic_planes": 7, "atoms_in_its_first_plane": {"Ta": 10}}, "on_switching": {"about": "Each polarity has its own lowest interfaces, so these include any change in their bonding or registry, which a real electrode may not follow. The effective screening length is ε₀ times the barrier's change over the displacement field's, and is negative where that bonding outweighs the imperfect screening.", "the_bottom_electrode": {"electron_barrier_with_the_polarisation_pointing_away_less_towards_it_eV": {"r²SCAN+rVV10": -0.87, "PBEsol": -0.78, "LDA": -0.79, "RPBE": -0.82, "TASK": -0.96, "the_methods_agree_in_sign": "yes", "PBEsol_on_a_finer_k-mesh": -0.8, "r²SCAN+rVV10_with_spin": -0.9}, "r²SCAN+rVV10_effective_screening_length_A": -0.071}, "the_top_electrode": {"electron_barrier_with_the_polarisation_pointing_away_less_towards_it_eV": {"r²SCAN+rVV10": 0.71, "PBEsol": 0.59, "LDA": 0.57, "RPBE": 0.62, "TASK": 0.86, "the_methods_agree_in_sign": "yes", "PBEsol_on_a_finer_k-mesh": 0.6, "r²SCAN+rVV10_with_spin": 0.72}, "r²SCAN+rVV10_effective_screening_length_A": 0.058}, "built-in_voltage_as_the_top's_electron_barrier_less_the_bottom's_interpolated_to_no_displacement_field_V": {"r²SCAN+rVV10": -0.47, "PBEsol": -0.41, "LDA": -0.41, "RPBE": -0.43, "TASK": -0.56, "the_methods_agree_in_sign": "yes"}, "mean_of_the_two_electron_barriers_upwards_less_downwards_eV": {"r²SCAN+rVV10": -0.79, "PBEsol": -0.69, "LDA": -0.68, "RPBE": -0.72, "TASK": -0.91, "the_methods_agree_in_sign": "yes"}, "energy_polarised_upwards_less_downwards_J_per_m2": {"r²SCAN+rVV10": 0.14, "PBEsol": 0.13, "LDA": 0.05, "RPBE": 0.26, "the_methods_agree_in_sign": "yes", "PBEsol_on_a_finer_k-mesh": 0.12, "r²SCAN+rVV10_with_spin": 0.14}, "r²SCAN+rVV10_voltage_on_the_top_electrode_that_would_make_both_equally_stable_to_first_order_V": -0.13}, "what_the_change_does": {"about": "These are against the same capacitor with no change. The changed face was searched afresh, so they include any change in its reconstruction or registry, which can outweigh a small change's own effect. The O goes to O₂ at 0 K, with no zero-point energy or correction of the molecule's binding.", "without_the_change": "It stays polar, with 112% of the bulk's polarisation across its middle.", "polarised_upwards": {"outcome": "It stays polar, with 91% of the bulk's polarisation across its middle.", "shift_of_the_top's_electron_barrier_eV": {"r²SCAN+rVV10": -1.29, "PBEsol": -1.12, "LDA": -1.11, "RPBE": -1.17, "TASK": -1.49, "the_methods_agree_in_sign": "yes"}, "energy_of_the_change_eV_for_each_atom_removed": {"r²SCAN+rVV10": 5.51, "PBEsol": 5.08, "LDA": 5.45, "RPBE": 4.74, "the_methods_agree_in_sign": "yes", "PBEsol_on_a_finer_k-mesh": 5.08, "r²SCAN+rVV10_with_spin": 5.51}}, "polarised_downwards": {"outcome": "It stays polar, with 108% of the bulk's polarisation across its middle.", "shift_of_the_top's_electron_barrier_eV": {"r²SCAN+rVV10": 0.26, "PBEsol": 0.23, "LDA": 0.22, "RPBE": 0.24, "TASK": 0.3, "the_methods_agree_in_sign": "yes"}, "energy_of_the_change_eV_for_each_atom_removed": {"r²SCAN+rVV10": 5.27, "PBEsol": 4.88, "LDA": 5.38, "RPBE": 4.31, "the_methods_agree_in_sign": "yes", "PBEsol_on_a_finer_k-mesh": 4.88, "r²SCAN+rVV10_with_spin": 5.28}}}, "polarised_upwards": {"outcome": "It stays polar, with 91% of the bulk's polarisation across its middle.", "between_the_outermost_cation_planes_A": 17.54, "barriers_at_the_bottom_and_top_eV": {"HSE06's edges on r²SCAN+rVV10's line-up": {"for_electrons": [1.39, 0.99], "for_holes": [4.37, 4.77]}, "r²SCAN+rVV10": {"for_electrons": [0.97, 0.56], "for_holes": [3.63, 4.03]}, "PBEsol": {"for_electrons": [0.79, 0.47], "for_holes": [3.24, 3.56]}, "LDA": {"for_electrons": [0.75, 0.44], "for_holes": [3.23, 3.54]}, "RPBE": {"for_electrons": [0.84, 0.5], "for_holes": [3.31, 3.65]}, "TASK": {"for_electrons": [1.23, 0.71], "for_holes": [4.1, 4.62]}, "PBEsol_on_a_finer_k-mesh": {"for_electrons": [0.78, 0.47], "for_holes": [3.25, 3.56]}, "r²SCAN+rVV10_with_spin": {"for_electrons": [0.93, 0.56], "for_holes": [3.66, 4.04]}}, "upward_field_in_the_film_MV_per_cm": {"r²SCAN+rVV10": -2.3, "PBEsol": -1.8, "LDA": -1.8, "RPBE": -1.9, "TASK": -3.0}, "r²SCAN+rVV10_in_the_middle": {"upward_polarisation_of_its_structure_at_no_field_uC_per_cm2": 49.9, "upward_displacement_field_uC_per_cm2": 48.8, "strain_across_the_film_percent": 0.1}, "r²SCAN+rVV10_cation_planes_from_the_bottom": {"height_A": [0.0, 2.49, 5.02, 7.56, 10.09, 12.62, 15.18, 17.54], "cations'_offset_above_their_layer's_anions_A": [null, 0.25, 0.26, 0.27, 0.27, 0.26, 0.25, null], "that_offset_in_the_bulk_A": [0.29, 0.29, 0.29, 0.29, 0.29, 0.29, 0.29, 0.29], "states_at_the_Fermi_level_per_eV_and_cation": [0.26, 0.015, 0.0018, 0.00023, 0.00038, 0.0043, 0.04, 0.24], "nearest_phase_of_each_pair_of_neighbouring_layers": ["polar upwards", "polar upwards", "polar upwards", "polar upwards", "polar upwards", "polar upwards", "polar upwards, but distorted"], "cations'_mean_Bader_charge_e": [2.28, 2.66, 2.67, 2.67, 2.67, 2.67, 2.64, 1.88]}, "r²SCAN+rVV10_interfaces": {"bottom": {"outermost_cations_to_the_electrode's_first_plane_A": 2.79, "that_plane's_buckling_A": 0.13, "outermost_non-metals'_heights_beyond_those_cations_A": {"O": [1.44, 1.47, 1.48, 1.48, 1.5, 1.56]}, "contacts_from_the_film_to_the_electrode": [{"pair": "O–Ta", "per_nm2": 22.7, "shortest_and_mean_A": [2.12, 2.19]}, {"pair": "Zr–Ta", "per_nm2": 13.9, "shortest_and_mean_A": [2.92, 3.44]}, {"pair": "Hf–Ta", "per_nm2": 13.9, "shortest_and_mean_A": [2.93, 3.52]}], "Bader_charge_of_the_electrode's_nearer_half_e_per_nm2": 4.96, "outermost_non-metals'_mean_Bader_charges_e": {"O": -1.35}, "search": "PET-MAD relaxed 192 structures, and DFT tried 3. In J/m² over the chosen one they had 0.03, 0.00, 0.03 in r²SCAN+rVV10, roughly, and -0.04, 0.00, 0.06 on PET-MAD."}, "top": {"outermost_cations_to_the_electrode's_first_plane_A": 2.48, "that_plane's_buckling_A": 0.44, "outermost_non-metals'_heights_beyond_those_cations_A": {"O": [1.08, 1.14, 1.18]}, "contacts_from_the_film_to_the_electrode": [{"pair": "O–Ta", "per_nm2": 11.4, "shortest_and_mean_A": [2.13, 2.19]}, {"pair": "Zr–Ta", "per_nm2": 16.4, "shortest_and_mean_A": [2.8, 3.34]}, {"pair": "Hf–Ta", "per_nm2": 13.9, "shortest_and_mean_A": [2.89, 3.2]}], "the_film_is_reconstructed_here": "Its atoms under the outermost cations lie up to 0.6 Å from the bulk's sites.", "Bader_charge_of_the_electrode's_nearer_half_e_per_nm2": -0.08, "outermost_non-metals'_mean_Bader_charges_e": {"O": -1.38}, "search": "PET-MAD relaxed 192 structures, and DFT tried 4. In J/m² over the chosen one they had 0.01, 0.02, 0.00, 0.04 in r²SCAN+rVV10, roughly, and -0.03, -0.01, 0.00, 0.01 on PET-MAD."}}, "r²SCAN+rVV10_structure": {"formula": "O93Hf24Zr24Ta40N30", "cell_A": [[5.245, 0.0, 0.0], [0.005, 15.105, 0.0], [-1.957, 5.265, 30.875]], "only_these_atoms_are_printed": "those from 0.7 Å inside the outermost cations' planes to 3.7 Å outside", "atoms_x_y_z_A": "Ta 3.41 7.82 -2.84; Ta 0.74 9.32 -2.83; Ta 0.77 6.38 -2.83; Ta 3.31 10.83 -2.81; Ta 3.34 4.87 -2.81; Ta 0.76 3.31 -2.80; Ta 0.77 0.31 -2.78; Ta 3.41 1.86 -2.78; Ta 0.72 12.37 -2.74; Ta 3.38 13.87 -2.71; O 4.20 9.36 -1.56; O 4.31 6.30 -1.50; O 1.54 10.82 -1.48; O 1.50 4.85 -1.48; O 4.19 12.22 -1.47; O 4.23 3.49 -1.44; Zr 2.56 12.49 -0.05; Zr 2.52 2.34 -0.04; Hf 5.16 14.97 -0.02; Zr 2.60 7.43 -0.02; Hf 5.14 4.86 0.02; Hf 0.05 9.92 0.11; Hf 5.02 2.08 17.45; Zr 2.69 14.81 17.53; Zr 2.45 5.06 17.53; Zr 2.41 10.07 17.57; Hf 5.16 7.35 17.58; Hf 0.07 12.76 17.58; O 1.47 1.27 18.62; O 4.23 5.54 18.68; O 4.18 11.34 18.72; Ta 0.59 14.70 19.77; Ta 3.25 13.07 19.84; Ta 3.34 1.19 19.92; Ta 0.73 5.51 19.94; Ta 3.32 7.05 19.96; Ta 3.43 4.07 20.08; Ta 0.64 11.48 20.10; Ta 0.78 2.57 20.16; Ta 3.36 10.05 20.20; Ta 0.66 8.56 20.21; N 1.54 13.17 21.08; N 1.62 0.91 21.17"}}, "polarised_downwards": {"outcome": "It stays polar, with 108% of the bulk's polarisation across its middle.", "between_the_outermost_cation_planes_A": 17.6, "barriers_at_the_bottom_and_top_eV": {"HSE06's edges on r²SCAN+rVV10's line-up": {"for_electrons": [2.26, 1.7], "for_holes": [3.52, 4.08]}, "r²SCAN+rVV10": {"for_electrons": [1.84, 1.28], "for_holes": [2.78, 3.34]}, "PBEsol": {"for_electrons": [1.57, 1.06], "for_holes": [2.48, 2.99]}, "LDA": {"for_electrons": [1.54, 1.01], "for_holes": [2.46, 2.99]}, "RPBE": {"for_electrons": [1.66, 1.12], "for_holes": [2.51, 3.05]}, "TASK": {"for_electrons": [2.19, 1.57], "for_holes": [3.17, 3.78]}, "PBEsol_on_a_finer_k-mesh": {"for_electrons": [1.58, 1.06], "for_holes": [2.47, 2.99]}}, "upward_field_in_the_film_MV_per_cm": {"r²SCAN+rVV10": -3.2, "PBEsol": -2.9, "LDA": -3.0, "RPBE": -3.1, "TASK": -3.5}, "r²SCAN+rVV10_in_the_middle": {"upward_polarisation_of_its_structure_at_no_field_uC_per_cm2": -59.0, "upward_displacement_field_uC_per_cm2": -60.4, "strain_across_the_film_percent": -0.3}, "r²SCAN+rVV10_cation_planes_from_the_bottom": {"height_A": [0.0, 2.51, 5.02, 7.54, 10.06, 12.59, 15.12, 17.6], "cations'_offset_above_their_layer's_anions_A": [null, -0.31, -0.32, -0.31, -0.31, -0.31, -0.29, null], "that_offset_in_the_bulk_A": [-0.29, -0.29, -0.29, -0.29, -0.29, -0.29, -0.29, -0.29], "states_at_the_Fermi_level_per_eV_and_cation": [0.19, 0.008, 0.00073, 5.5e-05, 6e-05, 0.00073, 0.0096, 0.21], "cations'_mean_Bader_charge_e": [2.17, 2.66, 2.67, 2.67, 2.67, 2.67, 2.66, 2.17]}, "r²SCAN+rVV10_interfaces": {"bottom": {"outermost_cations_to_the_electrode's_first_plane_A": 2.56, "that_plane's_buckling_A": 0.38, "outermost_non-metals'_heights_beyond_those_cations_A": {"O": [0.29, 0.3, 0.53, 0.55, 0.91, 1.02]}, "contacts_from_the_film_to_the_electrode": [{"pair": "O–Ta", "per_nm2": 10.1, "shortest_and_mean_A": [2.0, 2.13]}, {"pair": "Zr–Ta", "per_nm2": 15.1, "shortest_and_mean_A": [2.91, 3.32]}, {"pair": "Hf–Ta", "per_nm2": 15.1, "shortest_and_mean_A": [2.92, 3.36]}], "Bader_charge_of_the_electrode's_nearer_half_e_per_nm2": 1.42, "outermost_non-metals'_mean_Bader_charges_e": {"O": -1.32}, "search": "PET-MAD relaxed 192 structures, and DFT tried 4. In J/m² over the chosen one they had 0.05, 0.47, 0.44, 0.00 in r²SCAN+rVV10, roughly, and -0.09, -0.09, -0.05, 0.00 on PET-MAD."}, "top": {"outermost_cations_to_the_electrode's_first_plane_A": 2.72, "that_plane's_buckling_A": 0.07, "outermost_non-metals'_heights_beyond_those_cations_A": {"O": [1.37, 1.39, 1.43]}, "contacts_from_the_film_to_the_electrode": [{"pair": "O–Ta", "per_nm2": 11.4, "shortest_and_mean_A": [2.12, 2.18]}, {"pair": "Hf–Ta", "per_nm2": 13.9, "shortest_and_mean_A": [2.94, 3.4]}, {"pair": "Zr–Ta", "per_nm2": 13.9, "shortest_and_mean_A": [2.95, 3.41]}], "Bader_charge_of_the_electrode's_nearer_half_e_per_nm2": 0.99, "outermost_non-metals'_mean_Bader_charges_e": {"O": -1.36}, "search": "PET-MAD relaxed 192 structures, and DFT tried 4. In J/m² over the chosen one they had 0.07, 0.01, 0.00, 0.04 in r²SCAN+rVV10, roughly, and -0.03, -0.02, 0.00, 0.01 on PET-MAD."}}, "r²SCAN+rVV10_structure": {"formula": "O93Hf24Zr24Ta40N30", "cell_A": [[5.245, 0.0, 0.0], [0.005, 15.105, 0.0], [-1.089, -4.181, 30.925]], "only_these_atoms_are_printed": "those from 0.7 Å inside the outermost cations' planes to 3.7 Å outside", "atoms_x_y_z_A": "Ta 1.01 7.32 -2.70; Ta 0.94 1.30 -2.68; Ta 3.62 14.79 -2.67; Ta 3.50 5.78 -2.67; Ta 1.01 10.28 -2.60; Ta 3.47 8.78 -2.54; Ta 3.60 11.87 -2.51; Ta 0.99 13.31 -2.51; Ta 3.37 2.80 -2.36; Ta 0.75 4.25 -2.32; O 0.83 8.76 -1.02; O 3.53 13.59 -0.91; O 0.97 13.70 -0.55; O 3.50 8.51 -0.53; O 3.23 2.91 -0.30; O 0.66 4.15 -0.29; Zr 2.36 0.06 -0.08; Hf 5.02 7.22 -0.05; Zr 2.38 10.08 0.01; Zr 2.58 4.86 0.02; Hf 5.15 2.27 0.03; Hf 4.92 12.30 0.06; O 1.80 8.99 16.91; Zr 2.78 2.33 17.56; Hf 0.13 15.03 17.57; Zr 2.71 12.40 17.59; Hf 0.18 4.93 17.60; Hf 0.10 9.89 17.61; Zr 2.76 7.35 17.64; O 3.62 0.16 18.96; O 0.95 1.53 18.98; O 3.57 9.12 19.02; Ta 4.44 7.65 20.28; Ta 4.39 13.68 20.29; Ta 1.74 6.11 20.29; Ta 1.79 0.06 20.30; Ta 4.40 1.61 20.30; Ta 1.79 9.17 20.30; Ta 4.37 10.65 20.33; Ta 4.37 4.62 20.33; Ta 1.71 3.08 20.34; Ta 1.73 12.15 20.35"}}, "notes_on_the_results": {"doubts": ["With the film polarised upwards, the bottom electrode's plane 1, counted from the film, slid over the next by 1.7 Å, out of its crystal's stacking.", "With the film polarised downwards, the top electrode's plane 1, counted from the film, slid over the next by 1.7 Å, out of its crystal's stacking.", "In the capacitor that it's compared with, the bottom electrode's plane 1, counted from the film, slid over the next by 1.7 Å, out of its crystal's stacking."]}, "run_times": ["r²SCAN+rVV10 relaxation of the film's bulk crystal in VASP (12 atoms): 974 s on 32 vCPUs (AMD EPYC).", "r²SCAN+rVV10, PBEsol, LDA, RPBE, TASK band edges of the film's bulk crystal in VASP (12 atoms): 110 s on 32 vCPUs (AMD EPYC).", "HSE06 band edges of the film's bulk crystal in VASP (12 atoms): 2,856 s on 32 vCPUs (AMD EPYC).", "r²SCAN+rVV10 Berry phases and PBEsol optical permittivity of the film's bulk crystal in VASP (12 atoms): 1,084 s on 32 vCPUs (AMD EPYC).", "r²SCAN+rVV10 relaxation of an electrode's bulk crystal in VASP (8 atoms): 528 s on 16 vCPUs (AMD EPYC).", "r²SCAN+rVV10 relaxation and single points of a molecule in VASP (2 atoms): 313 s on 16 vCPUs (AMD EPYC).", "search for an interface's structure with the learned potential PET-MAD, 4 runs (139 to 142 atoms): 537 to 644 s each on 32 vCPUs (AMD EPYC, Intel Xeon).", "first relaxation of a capacitor with the learned potential PET-MAD, 17 runs (175 to 214 atoms): 15 to 48 s each on 8 vCPUs (AMD EPYC, Intel Xeon).", "r²SCAN+rVV10 relaxation of a capacitor in VASP, with steps from PET-MAD, 19 runs (175 to 214 atoms): 1,976 to 9,119 s each on 32 vCPUs (AMD EPYC, Intel Xeon).", "r²SCAN+rVV10 single point of a capacitor in VASP, with Bader charges by critic2, 3 runs (211 to 214 atoms): 1,119 to 2,345 s each on 32 vCPUs (AMD EPYC, Intel Xeon).", "PBEsol, LDA, RPBE single points of a capacitor in VASP, 3 runs (211 to 214 atoms): 1,834 to 2,935 s each on 32 vCPUs (AMD EPYC, Intel Xeon).", "PBEsol single point of a capacitor in VASP, 3 runs (211 to 214 atoms): 1,912 to 2,198 s each on 32 vCPUs (AMD EPYC).", "r²SCAN+rVV10 single point of a capacitor with spin in VASP, 3 runs (211 to 214 atoms): 3,561 to 4,827 s each on 32 vCPUs (AMD EPYC).", "TASK single point of a capacitor in VASP, 3 runs (211 to 214 atoms): 1,551 to 2,103 s each on 32 vCPUs (AMD EPYC).", "r²SCAN+rVV10 band edges and Berry phase of a crystal that repeats the film's middle in VASP, 3 runs (12 atoms): 69 to 333 s each on 32 vCPUs (AMD EPYC)."]}